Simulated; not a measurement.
{"formula": "CdBeS2", "space_group": "Pna2_1", "property": "piezoelectric response", "method": {"name": "r²SCAN, from the Berry phases and stresses of strained cells, the Born charges and the vibrations at Γ, at 0 K", "program": "dft", "known_error": "In our tests of r²SCAN on three crystals like wurtzite, d₃₃ was 2 to 20% from the measured one, and a soft crystal's coefficients, or those whose electrons' and atoms' parts largely cancel, can be much further off."}, "notes": ["The coefficients are the independent ones of one domain, in Voigt's notation, with x along a and y in the plane of a and b. e is for a held strain, and d for a free crystal. Both change sign in the inverted crystal.", "The remaining notes are on the crystal's structure and ground state.", "The gap in r²SCAN is typically 20 to 30% too narrow, by our tests."], "caution": "Some of these results are doubtful; see the notes after them.", "values": {"largest_longitudinal_e_C_per_m2": 0.25, "largest_longitudinal_d_pC_per_N": 2.9, "largest_shear_d_pC_per_N": 6.3, "size_of_hydrostatic_d_pC_per_N": 0.7, "largest_longitudinal_g_mV_m_per_N": 35.5, "largest_thickness_coupling_k2_percent": 0.5, "largest_shear_thickness_coupling_k2_percent": 1.4, "largest_clamped_film_e31f_C_per_m2": 0.3, "largest_harvesting_figure_GPa": 1.1, "e_C_per_m2": {"e15": 0.17, "e24": 0.13, "e31": 0.17, "e32": 0.21, "e33": -0.25}, "d_pC_per_N": {"d15": 6.3, "d24": 3.9, "d31": 1.4, "d32": 2.2, "d33": -2.9}, "elastic_constants_GPa": {"C11": 116, "C12": 58.4, "C13": 41.9, "C22": 127, "C23": 51.6, "C33": 145, "C44": 32.6, "C55": 27.6, "C66": 36.5}}, "structure": {"cell": {"a": 6.443, "b": 7.657, "c": 6.196}, "sites": [["Cd", "4a", 0.0892, 0.1223, 0], ["Be", "4a", 0.0707, 0.6257, 0.0008], ["S", "4a", 0.0502, 0.596, 0.6592], ["S", "4a", 0.1111, 0.1543, 0.5927]], "relaxed_in": "r²SCAN", "starting_structure": "a calculated one from the Alexandria database"}, "ground_state": {"method": "r²SCAN", "program": "dft", "energy_above_hull_meV_per_atom": 31, "magnetic_order": "none"}, "notes_on_the_results": {"notes": ["The longitudinal e is largest in size along c, at −0.25 C/m². Of that, +0.67 comes from the electrons with the atoms held, and −0.92 from the atoms' shifts, to which the vibration at 156 cm⁻¹ (56% S, 31% Cd and 14% Be, by kinetic energy) gives −0.48.", "A plate's most nearly longitudinal thickness vibration has a coupling k² of up to 0.5%, with the plate's normal along c. Along it, the static permittivity with the cell held is 9.1, and the stiffness against stretching is 145 GPa. A shear thickness vibration's k² is up to 1.4%, with the normal along a. Its motion is along (x, y, z) = (0.00, 0.00, 1.00), with an e of 0.17 C/m² in size and a stiffness at zero field of 27.6 GPa. The static permittivity along that normal is 8.5.", "In a film that its substrate holds in the plane, the transverse coefficient e₃₁,f, which is the charge on its faces for a stretch in the plane, is up to 0.30 C/m² in size, with the film's normal along c. With that normal, e₃₁,f is +0.30 C/m² for a stretch along (x, y, z) = (0.00, 1.00, 0.00), against +0.24 for one across that. Of the +0.30, −0.59 comes from the electrons with the atoms held, and +0.89 from the atoms' shifts, to which the vibration at 156 cm⁻¹ (56% S, 31% Cd and 14% Be, by kinetic energy) gives +0.60. The harvesting figure e₃₁,f²/ε is up to 1.1 GPa, with the normal along c, where the film's relative permittivity is 9.2.", "In size, the largest longitudinal d is 2.9 pC/N, along c. The largest voltage coefficient g of a plate with electrodes on its faces, which is d over the free crystal's permittivity, both along its normal, is 35.5 mV m/N, along c. The largest shear coefficient of any cut is 6.3 pC/N in size, with the field along a, and the shear in a plane that contains the field. The hydrostatic coefficient, which is the polarisation that an equal pressure on all sides gives, is 0.7 pC/N in size. For a field along the polar axis, in whichever sense gives the larger result, the least of the three principal strain coefficients is −2.2 pC/N.", "The electrons' and the atoms' parts largely cancel, so e and the figures that follow from it are rough."]}, "run_times": {"this_property": ["r²SCAN DFPT Γ-point phonons, permittivity and Born charges with their ground state (16 atoms, 36 k-points, further k-points of its own for the field's response): 2.8 min on 4 vCPUs (Intel Xeon 6975P-C).", "r²SCAN single point with Berry-phase polarisation, 5 runs (16 atoms, 4×4×4 k-mesh): 35 to 64 s each on 4 vCPUs (Intel Xeon), summing to 3.9 min.", "r²SCAN single point with Berry-phase polarisation, 2 runs (16 atoms, 4×4×4 k-mesh): 3 to 4 s each on one H100 GPU.", "Together these used 27 vCPU-minutes and 7 s of an H100."]}}